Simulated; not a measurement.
{"formula": "CoSn4", "space_group": "Ccce", "property": "plasma frequency and Fermi velocity", "method": {"name": "r²SCAN", "program": "The DFT code and BoltzTraP2 26.3.1", "known_error": "In our tests on 28 metals, its plasma frequencies missed the measured ones by 13% in the median and were mostly too high, most of all in the magnets Fe and FeSn, at 1.7 and 2.6 times the measured."}, "notes": ["BoltzTraP2 interpolated the bands from 1128 irreducible k-points. The sums over the Fermi surface are at 300 K, without spin–orbit coupling. The plasma frequency is Drude's, unscreened. All electrons are taken to have one mean free path λ, which isn't calculated. Correlations that make electrons heavier are left out.", "These are the figures of the magnetic order that is given, and can change much with that order.", "The remaining notes are on the crystal's structure and ground state.", "r²SCAN puts the magnetic metals Cr, Fe and Co too low in energy beside many of their compounds, so one that has been made can seem unstable, most of all where that element is among its competing phases. r²SCAN puts grey tin, the reference for Sn, about 0.1 eV per atom too far below white tin, the metal (against the real difference in Mehl et al., arXiv:2010.07168). So a metal's formation energy can be about 0.1 eV too high for each Sn atom, as our fit to measured intermetallics also finds, with a wide scatter. That changes its energy above the hull only where elemental Sn is a competing phase."], "caution": "The crystal's structure or ground state is in some doubt; see the notes after the results.", "values": {"plasma_frequency_eV": 3.8, "rms_fermi_velocity_1e5_m_per_s": 5.78, "resistivity_times_mean_free_path_1e-16_ohm_m2": 21.2, "lowest_plasma_frequency_eV": 3.57, "highest_plasma_frequency_eV": 3.98, "resistivity_times_mean_free_path_along_best_axis_1e-16_ohm_m2": 19.7, "resistivity_times_mean_free_path_along_worst_axis_1e-16_ohm_m2": 22.4}, "structure": {"origin_choice": 2, "cell": {"a": 6.184, "b": 11.729, "c": 6.169}, "sites": [["Co", "4a", 0, 0.25, 0.25], ["Sn", "16i", 0.198, 0.1241, 0.5533]], "relaxed_in": "r²SCAN", "starting_structure": "a calculated one, made by putting other elements into a structure from the Materials Project or the Crystallography Open Database and relaxing it with the learned potential PET-OMat"}, "ground_state": {"method": "r²SCAN", "program": "dft", "energy_above_hull_meV_per_atom": 87, "magnetic_order": "antiferromagnetic", "kind_of_order_is_decided_in_this_method": false}, "notes_on_the_results": {"notes": ["The plasma frequency is 3.98 eV along a, 3.85 along c and 3.57 along b, with a root mean square of 3.80. On their own k-mesh, these sums have 0.37 states per eV and atom at the Fermi level.", "The resistivity times λ is 19.7 × 10⁻¹⁶ Ω m² along a, 21.8 along b and 22.4 along c, with a harmonic mean of 21.2.", "The remaining notes are on the crystal's structure and ground state.", "The magnetic order is undecided, since the lowest states are too close to rank with confidence. Only some starts reach its moments, and DFT often gives such a metal moments that the real one lacks, so this one's may not be real."]}, "run_times": {"this_property": ["r²SCAN single point with band energies, 8 runs (10 atoms, 448 k-points, spin-polarised): from 38 s (bands at 69 k-points) to 98 s (bands at 564 k-points) on 16 vCPUs (AMD EPYC), summing to 9.1 min.", "BoltzTraP2, band interpolation and Boltzmann transport, 4 runs (10 atoms, 12 bands): from 8 s (69 irreducible k-points) to 14 s (414 irreducible k-points) on 4 vCPUs (AMD EPYC), summing to 46 s.", "Together these used 2.5 vCPU-hours."]}}